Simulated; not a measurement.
{"formula": "LaCu2", "space_group": "P6/mmm", "property": "Raman spectrum", "method": {"name": "harmonic modes at Γ, from force constants by perturbation theory in r²SCAN", "program": "The DFT code, with our own scripts for the modes and their symmetries", "known_error": "In our tests on 8 metals, half of 23 measured Raman lines were met within 2.1%, but three were 13 to 15% off."}, "notes": ["The lines' areas aren't calculated.", "The k-points can move a metal's low modes far: in our tests a denser mesh raised one by half in one metal, and made a large imaginary one real in another."], "caution": "Some of these results are doubtful; see the notes after them.", "values": {"lines_allowed_by_symmetry": 1, "strongest_line_cm-1": 183, "strongest_line_percent_of_area": null, "strongest_line_efficiency_1e-9_per_cm_per_sr": null, "total_efficiency_1e-9_per_cm_per_sr": null, "lines": [{"frequency_cm-1": 183, "symmetry": "E2g", "kinetic_energy_and_motion": "Cu 100%"}], "optical_modes_by_where_symmetry_allows_them": {"Raman": "E2g", "infrared": "A2u + E1u", "neither Raman nor infrared": "B1g"}}, "structure": {"cell": {"a": 4.297, "c": 3.872}, "sites": [["La", "1a", 0, 0, 0], ["Cu", "2d", "1/3", "2/3", 0.5]], "relaxed_in": "r²SCAN", "starting_structure": "a measured one from the Crystallography Open Database"}, "ground_state": {"method": "r²SCAN", "program": "dft", "energy_above_hull_meV_per_atom": 0, "magnetic_order": "none"}, "notes_on_the_results": {"notes": ["In r²SCAN the crystal has no gap, so any laser would be in resonance.", "A separate calculation of its harmonic spectrum, by frozen waves, found no imaginary mode at its own wavevectors."]}, "run_times": {"this_property": ["r²SCAN DFPT Γ-point phonons with their ground state (3 atoms, 3,825 k-points): 2.4 min on 16 vCPUs (Intel Xeon)."]}}